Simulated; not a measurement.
{"formula": "Na2FeSn(PO4)3", "space_group": "C2", "property": "relaxed structure and formation energy", "method": {"name": "r²SCAN+U (U = 2.5 eV on Fe)", "program": "dft", "known_error": "On oxides and halides with a U in our tests, it missed measured formation enthalpies by 0.03 eV per atom and volumes by 1% on average. Its competing phases and elements may have used any of our builds. Put on one zero, their energies agreed within 0.13 meV per atom in nine of ten, but about one magnetic run in fifty ended in another state."}, "notes": ["A learned potential took the relaxation's first steps, and DFT finished it. No distortion of lower symmetry was looked for, except any that an order of spins or orbitals brings, so the crystal may be unstable against one.", "The values with spin–orbit coupling rest on a further run, with no atom moved and the spins started along c. All the others leave it out.", "The hull is built from a list of measured and predicted phases of these elements, in the same method. Most of those were relaxed by a learned potential and then loosely by DFT, which in a few left the potential's cell as it was.", "The energies of the metals with a U, and of O₂, F₂ and Cl₂, each have a shift that is fitted to measured formation enthalpies.", "A label such as Na1 counts that element's sites, in the structure's order.", "Our list of phases has no other structure of this formula, so none was compared.", "The relaxed crystal is itself among the listed phases, one from the Materials Project.", "In our tests on oxides, the gap in r²SCAN with a U missed measured ones by 0.5 eV on average, and was about as often too wide as too narrow.", "r²SCAN+U can choose the wrong magnetic order, or give one to a crystal that really has none."], "structure": {"cell": {"a": 15.083, "b": 8.716, "c": 8.894, "beta": 124.87}, "sites": [["Na", "4c", 0.1816, 0, -0.0075], ["Na", "4c", 0.2331, 0.6741, 0.24], ["Fe", "4c", 0.099, 0.6784, 0.7984], ["Sn", "4c", 0.1095, 0.1832, 0.3204], ["P", "2a", 0, 0.8883, 0], ["P", "2b", 0, 0.9733, 0.5], ["P", "4c", 0.1472, 0.3317, 0.0048], ["P", "4c", 0.149, 0.5314, 0.514], ["O", "4c", 0.0402, 0.5888, 0.3543], ["O", "4c", 0.0465, 0.2504, 0.844], ["O", "4c", 0.0682, 0.8783, 0.675], ["O", "4c", 0.0783, 0.9908, 0.1669], ["O", "4c", 0.0742, 0.7912, 0.9739], ["O", "4c", 0.0811, 0.0754, 0.4926], ["O", "4c", 0.1564, 0.3049, 0.1838], ["O", "4c", 0.1507, 0.5051, 0.9851], ["O", "4c", 0.1576, 0.3555, 0.5065], ["O", "4c", 0.1699, 0.5673, 0.6997], ["O", "4c", 0.236, 0.6074, 0.4981], ["O", "4c", 0.2417, 0.2586, 0.009]], "relaxed_in": "r²SCAN+U (U = 2.5 eV on Fe)", "before_relaxation": {"source": "a calculated one from the Materials Project", "space_group": "C2", "cell": {"a": 15.273, "b": 8.809, "c": 8.956, "beta": 124.66}, "sites": [["Na", "4c", 0.1847, 0, 0.0007], ["Na", "4c", 0.239, 0.6752, 0.2445], ["Fe", "4c", 0.0965, 0.6799, 0.7987], ["Sn", "4c", 0.1058, 0.1848, 0.318], ["P", "2a", 0, 0.887, 0], ["P", "2b", 0, 0.9745, 0.5], ["P", "4c", 0.1475, 0.3314, 0.0009], ["P", "4c", 0.1482, 0.5361, 0.5072], ["O", "4c", 0.0445, 0.5947, 0.3382], ["O", "4c", 0.0499, 0.2536, 0.8324], ["O", "4c", 0.0644, 0.8798, 0.6753], ["O", "4c", 0.0741, 0.9886, 0.169], ["O", "4c", 0.0778, 0.7904, 0.9828], ["O", "4c", 0.0831, 0.0769, 0.4993], ["O", "4c", 0.1497, 0.3029, 0.173], ["O", "4c", 0.1538, 0.5047, 0.9847], ["O", "4c", 0.1566, 0.36, 0.503], ["O", "4c", 0.1603, 0.5729, 0.686], ["O", "4c", 0.2398, 0.6092, 0.5032], ["O", "4c", 0.2438, 0.2577, 0.0126]]}}, "values": {"formation_energy_eV_per_atom": -2.356, "energy_above_hull_meV_per_atom": 2, "band_gap_eV": 2.89, "gap_is_direct": true, "least_direct_gap_eV": 2.89, "density_g_per_cm3": 3.5, "volume_Å3_per_atom": 12.62, "magnetic_order": "antiferromagnetic", "kind_of_order_is_decided_in_this_method": true, "net_moment_μB_per_formula_unit": 0.0, "formation_energy_with_spin_orbit_eV_per_atom": -2.354, "band_gap_with_spin_orbit_eV": 2.88, "dimensions_of_bonding": 3, "is_polar": true, "nearest_neighbours_Å": {"P–O": 1.52, "Fe–O": 1.9, "Sn–O": 2.02, "Na–O": 2.34}, "neighbours": {"Na1": "8 O at 2.38 to 2.76 Å [2 more O at 3.29 to 3.32 Å]", "Na2": "6 O at 2.34 to 2.57 Å", "Fe": "6 O at 1.90 to 2.12 Å [FeO₆ octahedron, uneven bonds, angles 81 to 102°]", "Sn": "6 O (2 at 2.02 and 4 at 2.04 Å) [SnO₆ octahedron, angles 82 to 96°]", "P1, P2, P3 and P4": "4 O at 1.52 to 1.55 Å", "O1": "1 P at 1.52 Å and 1 Fe at 1.90 Å (P–O–Fe 166°)", "O2, O4 and O6": "1 P at 1.54 to 1.55 Å, 1 Sn at 2.02 to 2.04 Å (P–O–Sn 144 to 158°) and 1 Na at 2.57 to 2.76 Å", "O3 and O10": "1 P at 1.53 Å, 1 Fe at 1.97 to 1.98 Å (P–O–Fe 139 to 149°) and 1 Na at 2.42 to 2.55 Å", "O5 and O8": "1 P at 1.52 to 1.53 Å, 1 Fe at 2.04 to 2.05 Å (P–O–Fe 144 to 148°) and 2 Na at 2.37 to 2.43 Å", "O7": "1 P at 1.54 Å and 1 Sn at 2.02 Å (P–O–Sn 148°)", "O9 and O11": "1 P at 1.54 to 1.55 Å, 1 Sn at 2.04 Å (P–O–Sn 135 to 140°) and 1 Na at 2.34 to 2.46 Å", "O12": "1 P at 1.54 Å, 1 Fe at 2.12 Å (P–O–Fe 140°) and 3 Na (2 at 2.40 and 1 at 2.56 Å)"}, "shortest_distances_of_other_pairs_Å": {"Na–P": 2.94, "Na–Fe": 3.13, "Na–Sn": 3.21, "Na–Na": 3.36}, "lowest_mixture_of_other_formulas": [{"formula": "NaSn2(PO4)3", "space_group": "R-3", "share_of_atoms": 0.474, "formation_energy_eV_per_atom": -2.367, "structure_is_from": "the Materials Project"}, {"formula": "Na3Fe3(PO4)4", "space_group": "C2/c", "share_of_atoms": 0.342, "formation_energy_eV_per_atom": -2.326, "structure_is_from": "the Materials Project"}, {"formula": "Na3Fe(PO4)2", "space_group": "C2/c", "share_of_atoms": 0.184, "formation_energy_eV_per_atom": -2.396, "structure_is_from": "the Materials Project"}], "energy_above_that_mixture_meV_per_atom": 2}, "notes_on_the_results": {"notes": ["Through its 8 O, Na1 shares faces with 2 Fe, edges with 2 Na and 3 P, and corners with 2 Na, 2 Sn and 2 P. Through its 6 O, Na2 shares faces with 1 Fe and 1 Sn, edges with 2 Na, and corners with 6 P. Through its 6 O, Fe shares faces with 3 Na, and corners with 6 P. Through its 6 O, Sn shares a face with 1 Na, and corners with 2 Na and 6 P. Through their 4 O, P1 and P3 each share edges with 2 Na, and corners with 2 Na, 2 Fe and 2 Sn. Through its 4 O, P2 shares corners with 4 Na, 2 Fe and 2 Sn. Through its 4 O, P4 shares corners with 3 Na, 2 Fe and 2 Sn.", "The formation energy is relative to bcc Na, Fe's fitted energy, grey Sn, black P (measured enthalpies usually start from red P or else from white P, which lies higher) and O₂'s fitted energy.", "Occupations of the d shells' natural orbitals, out of 1 for each spin, with U = 2.5 eV on Fe: Fe, majority 1.00, 0.99 × 4 and minority 0.21, 0.20, 0.10 × 2, 0.07.", "The band gap is direct, at Γ. The conduction bands are as low at the zone-boundary point k = (0.5, 0.5, −0.5), to within 0.01 eV. Here k is in the reciprocal axes of the conventional cell."]}, "run_times": {"relaxation_and_ground_state": ["The learned potential PET-OMat, first guess at the structure, which DFT may not use (38 atoms): 21 s on 4 vCPUs (AMD EPYC).", "r²SCAN+U single point, 19 runs (spin-polarised): from 11 s (38 atoms, 18 k-points, light settings) to 2.9 min (38 atoms, 96 k-points) on 16 vCPUs (Intel Xeon), summing to 11 min.", "r²SCAN+U relaxation (38 atoms, 3×3×3 k-mesh, spin-polarised, 6 steps): 74 s on 16 vCPUs (Intel Xeon).", "r²SCAN+U single point (38 atoms, 16 k-points, light settings): 76 s on 4 vCPUs (Intel Xeon).", "r²SCAN+U single point with band energies, 3 runs (38 atoms, spin-polarised): from 50 s (16 k-points, bands at 16 k-points) to 3.8 min (96 k-points, bands at 119 k-points) on 16 vCPUs (Intel Xeon), summing to 8.3 min.", "r²SCAN+U+SOC single point with band energies (38 atoms, 16 k-points, bands at 16 k-points): 1.7 min on 16 vCPUs (Intel Xeon).", "Together these used 6.2 vCPU-hours."]}}